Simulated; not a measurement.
{"formula": "BaCu6As2", "space_group": "P4/mmm", "property": "surface energy and work function", "of": {"face": "(1 0 1)", "terminations": ["Cu, with Cu at 0.59 Å and Cu at 1.18 Å beneath it as cut", "As, with Cu at 0.52 Å beneath it as cut"]}, "method": {"name": "r²SCAN on a slab", "program": "dft", "known_error": "In our r²SCAN tests, work functions were 0.2 eV too low on average and up to 0.7 (37 faces of 16 crystals), and five elements' mean surface energies within 21% of measurement; compounds' are untested."}, "notes": ["The surface stress is rough: in our test on one face of a metal, it went from 0.8 to 1.9 N/m with the mesh and the thickness.", "The cut breaks 24.7 Cu–Cu (2.50 to 2.94 Å), 9.9 Ba–As (3.44 Å) and 4.9 Cu–As (2.42 Å) bonds per nm², for the two new faces together.", "The slab's two sides differ, so its energy and stress are their means, and any pair of numbers is in the order of the terminations.", "The slab is bare and stoichiometric. A learned potential (PET-OMat) chose its cut and starting positions, from which r²SCAN relaxed it, with its middle held. A reconstruction may have been missed, and no other thickness was tried."], "values": {"mean_surface_energy_J_per_m2": 0.93, "work_function_eV": [4.3, 4.07], "mean_tensile_surface_stress_averaged_over_directions_N_per_m": 0.5, "outer_atoms_move_out_from_slab_middle_A": [{"Cu": -0.24}, {"As": 0.02}]}, "structure": {"cell": {"a": 4.158, "c": 8.801}, "sites": [["Ba", "1a", 0, 0, 0], ["Cu", "1b", 0, 0, 0.5], ["Cu", "1d", 0.5, 0.5, 0.5], ["Cu", "4i", 0, 0.5, 0.3429], ["As", "2h", 0.5, 0.5, 0.2032]], "relaxed_in": "r²SCAN", "starting_structure": "a calculated one from the Materials Project", "slab": {"atoms": 27, "thickness_A": 11.3, "surface_cell": {"a": 4.16, "b": 9.73, "gamma": 90.0}}}, "ground_state": {"method": "r²SCAN", "program": "dft", "energy_above_hull_meV_per_atom": 14, "magnetic_order": "none"}, "notes_on_the_results": {"notes": ["Another cut of this face gives 0.99 J/m², as the mean of its two sides."]}, "run_times": {"this_property": ["The learned potential PET-OMat, first guess at the structure, which DFT may not use (9 atoms): 8 s on 4 vCPUs (Intel Xeon).", "The learned potential PET-OMat, screening and relaxations of candidate slabs, 3 runs (at most 112 atoms): from 30 s (1 face) to 5.4 min (13 faces) on 16 vCPUs (AMD EPYC), summing to 8.0 min.", "r²SCAN relaxation in a fixed cell, 4 runs (cell with vacuum): from 29 s (27 atoms, 45 k-points, 5 steps) to 2.6 min (54 atoms, 20 k-points, 5 steps) on 16 vCPUs (AMD EPYC), summing to 4.8 min.", "r²SCAN single point, 7 runs: from 18 s (9 atoms, 1,456 k-points) to 2.5 min (54 atoms, 42 k-points, cell with vacuum) on 16 vCPUs (AMD EPYC), summing to 7.2 min.", "r²SCAN single point (9 atoms, 1,404 k-points): 92 s on 4 vCPUs (AMD EPYC).", "Together these used 5.4 vCPU-hours.", "These runs were for 4 cuts of its faces together."]}}